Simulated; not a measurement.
{"formula": "SiC", "crystal": "4H-SiC", "space_group": "P6_3mc", "property": "how much a point defect lowers the lattice thermal conductivity", "of": {"defect": "Au on C's site", "site": "2b (0.3333, 0.6667, 0.4381)", "charge": 1, "unpaired_electrons": 0, "guest's_distance_from_that_site_in_r²SCAN_Å": 0.18, "masses_amu": {"Au": 197.0, "C": 12.0}, "1e20_per_cm3_as_percent_of_the_atoms": 0.1}, "series": ["Defects on C's site in 4H-SiC, at a charge of +1, as scatterers of heat", "Au on C's site in 4H-SiC, at each charge, as a scatterer of heat", "Au on C's site in different crystals, at a charge of +1, as a scatterer of heat"], "method": {"programs": "VASP 6.6.1 for the forces, phono3py 4.13 for three-phonon scattering and the Boltzmann equation, FourPhonon 1.3 for four-phonon scattering, and our own scripts for the sum over the three lowest branches, isotope scattering (by Tamura's formula), relaxations, force constants and T-matrix", "steps": ["The defect's spin and starting structure were taken from a separate search of ours in VASP, among several structures. By that search's energies in r²SCAN, set against HSE06's band edges, this is its stable charge for Fermi levels from 1.72 to 2.37 eV above the valence-band top, in a gap of 3.14 eV.", "It was relaxed in r²SCAN in supercells of 72 and 256 sites, and from r²SCAN's structure in HSE06 and in PBEsol in 72, each at that method's own lattice constants, in a uniform background charge. Since one k-point can distort a defect in the small supercell, r²SCAN relaxed it there with 3 symmetric ones, and the force that one alone then leaves was taken out of the other two methods' relaxations. Its distances and stretching constants are given for the large supercell in r²SCAN, and for the small one in the other two.", "In each of those, force constants were calculated for the guest and its first neighbours, and for any far-moved or spin-bearing atoms and their neighbours, by moves of ±0.02 Å, with symmetry used for equivalent atoms. In r²SCAN's small supercell that was done for the nearest 17 atoms, out to about the second neighbours, and every method takes the outer ones' part from there. HSE06 and PBEsol take the change from the small supercell to the large one from r²SCAN. Further out, to about 8 Å, the change in the force constants comes from the defect's strain and the pure crystal's third-order constants.", "Each phonon's rate of scattering is the T-matrix's, which holds to all orders for one defect in an endless crystal (after Mingo and others, 2010). It's averaged over the defect's orientations, multiplied by the concentration, and added to the phonon's other rates. A rate that is given for a frequency is a weighted mean over the phonons within about 12% of it, each scaled to it as the fourth power (or within about 20% and as the square, for the pure crystal's). So near a sharp resonance it can be far from the rate at that very frequency. Mass and bonds interfere, so their separate parts don't add up to the whole. A resonance here is a frequency at which one scattering channel's phase shift rises through an odd multiple of π/2, where that channel scatters as strongly as it can. It may be sharp or very broad, and is counted only if the shift goes on by at least 0.1π before it falls back. The shifts are found with the crystal's spectrum smoothed over about 0.2% of its highest frequency, so a resonance that needs a sharper feature of that spectrum, such as a flat band's edge, isn't counted. In 200 tests on coarser grids of frequencies and wavevectors, 96% gave the same result within 3%. In the others the lowest resonance moved by up to 60%, or was found on only one grid.", "The pure crystal was relaxed in each method, at 0 K and with no thermal expansion. HSE06's was relaxed in r²SCAN with the hybrid's change in the forces and stress added, as found in a supercell of 72 atoms.", "Its harmonic force constants come from moving each atom by ±0.02 Å, in r²SCAN in a supercell of 256 atoms. HSE06's and PBEsol's are those, plus the method's own difference from r²SCAN in 72 atoms. Each supercell has one k-point, away from Γ, and a cutoff of 420 eV. The dipoles' long-range part has VASP's Born charges in PBEsol, and the electronic permittivity in r²SCAN from our DFT code. It's multiplied by 1.02 in HSE06 and 0.92 in PBEsol, as fitted to their distant force constants.", "Its third- and fourth-order constants were fitted to the forces in small, randomly shaken supercells, in r²SCAN and in PBEsol. HSE06 has no fit of its own. It takes r²SCAN's, with the third order multiplied by 1.03, the ratio of the two methods' cubic forces in one shaken supercell.", "The conductivity is the lattice's alone, with three-phonon, four-phonon and natural isotope scattering, and is a mean over directions unless one is named. Relaxation times were summed over a mesh of 3,703 wavevectors, except in the three lowest branches, which our own script summed over 6,000 distinct ones that crowd towards Γ. There the three- and four-phonon rates are interpolated, with the three-phonon ones near Γ calculated on meshes two and four times as fine. For longer waves than were calculated, both are taken to fall as the square of the frequency. What the full solution of the Boltzmann equation adds to the relaxation times' result was taken from a mesh of 1,125 wavevectors, and the tunnelling between branches was added."], "known_error": "This method missed our pass mark against measurements at 300 K. For 11 impurities that give few free carriers, r²SCAN's added thermal resistivity is typically off by a factor of 1.6, either way, where the mark was 1.5. The worst three are off by 2.5 to 3, and the conductivity itself typically by 22%. Of 21 pairs of their samples that differ clearly, 15 are in the right order. A twelfth impurity gave no result. It's much worse for dopants that give free carriers. For five in Si, 3C-SiC and GaN, the measured added resistivity is typically four times r²SCAN's, and can be far more, probably because the carriers' own scattering is left out. So these values aren't those of a crystal with that many free carriers. The change in the force constants is cut off beyond the nearest atoms, in every method alike. Against r²SCAN's own forces for a frozen sound wave, on ten dopants, that put the bonds' part of the scattering off by about 10% in the middle of the acoustic band, and by a typical factor of 1.5 (2.7 at worst) at the lowest frequencies tested, either way. Against published calculations of 12 defects, r²SCAN's added resistivity is within 40% for nine. For three shallow dopants it's about two to four times smaller than theirs, which we haven't explained."}, "results": {"r²SCAN": {"mean_conductivity_at_300_K_without_free_carriers_W_per_m_K": {"pure": 412, "1e17 per cm³": 401, "1e18 per cm³": 363, "1e19 per cm³": 231, "1e20 per cm³": 74.9, "1e21 per cm³": 17.2}, "defects_per_cm3_that_lower_it_by": {"a tenth": 7.5e+17, "half": 1.4e+19}, "with_1e20_defects_per_cm3": {"fall_at_300_K_percent": 82, "added_thermal_resistivity_at_300_K_m_K_per_kW": 11, "conductivity_at_300_K_with_part_of_the_scattering_W_per_m_K": {"the change of mass alone": 121, "the change of the bonds alone": 104}, "other_conductivities_W_per_m_K": {"across c, at 300 K": {"pure": 438, "with_defects": 77.7}, "along c, at 300 K": {"pure": 361, "with_defects": 69.2}, "at 200 K": {"pure": 898, "with_defects": 90.9}, "at 400 K": {"pure": 260, "with_defects": 65.9}, "at 600 K": {"pure": 150, "with_defects": 53.8}, "with boundaries that limit free paths to 20 nm, at 300 K": {"pure": 32.1, "with_defects": 21.8}, "with boundaries that limit free paths to 100 nm, at 300 K": {"pure": 93.8, "with_defects": 40.0}, "with boundaries that limit free paths to 1000 nm, at 300 K": {"pure": 233, "with_defects": 54.8}}, "below_which_half_of_the_heat_is_carried_by_relaxation_times_at_300_K": {"frequency_THz": {"pure": 5.1}, "free_path_nm": {"pure": 700}}, "mean_scattering_rates_of_phonons_at_300_K_per_ns": {"2 THz": {"by_the_defects": 31, "by_their_mass_alone": 5.2, "by_their_bonds_alone": 30, "in_the_pure_crystal": 1.9}, "3 THz": {"by_the_defects": 270, "by_their_mass_alone": 70, "by_their_bonds_alone": 1100, "in_the_pure_crystal": 6.6}, "4 THz": {"by_the_defects": 97, "by_their_mass_alone": 860, "by_their_bonds_alone": 130, "in_the_pure_crystal": 6.6}, "6 THz": {"by_the_defects": 260, "by_their_mass_alone": 130, "by_their_bonds_alone": 94, "in_the_pure_crystal": 22}, "8 THz": {"by_the_defects": 180, "by_their_mass_alone": 62, "by_their_bonds_alone": 190, "in_the_pure_crystal": 30}, "12 THz": {"by_the_defects": 160, "by_their_mass_alone": 79, "by_their_bonds_alone": 140, "in_the_pure_crystal": 100}}}, "lowest_resonance": {"frequency_THz": 1.5}, "the_guest's_neighbours": [{"to": "1 Si", "distance_Å": 2.24, "stretching_constant_eV_per_Å2": 16.6}, {"to": "3 Si", "distance_Å": 2.27, "stretching_constant_eV_per_Å2": 12.6}], "C's_neighbours_in_the_pure_crystal": [{"to": "3 Si", "distance_Å": 1.88, "stretching_constant_eV_per_Å2": 10.3}, {"to": "1 Si", "distance_Å": 1.89, "stretching_constant_eV_per_Å2": 9.6}], "principal_stiffnesses_against_moving_that_atom_alone_eV_per_Å2": {"Au": [16.6, 16.6, 29.4], "C in the pure crystal": [25.0, 25.5, 25.5]}}, "HSE06": {"mean_conductivity_at_300_K_without_free_carriers_W_per_m_K": {"pure": 454, "1e17 per cm³": 442, "1e18 per cm³": 399, "1e19 per cm³": 252, "1e20 per cm³": 80.8, "1e21 per cm³": 18.7}, "defects_per_cm3_that_lower_it_by": {"a tenth": 7.5e+17, "half": 1.3e+19}, "with_1e20_defects_per_cm3": {"fall_at_300_K_percent": 82, "added_thermal_resistivity_at_300_K_m_K_per_kW": 10, "conductivity_at_300_K_with_part_of_the_scattering_W_per_m_K": {"the change of mass alone": 126, "the change of the bonds alone": 113}, "other_conductivities_W_per_m_K": {"across c, at 300 K": {"pure": 482, "with_defects": 83.7}, "along c, at 300 K": {"pure": 396, "with_defects": 75.1}, "at 200 K": {"pure": 973, "with_defects": 98.3}, "at 400 K": {"pure": 287, "with_defects": 71.2}, "at 600 K": {"pure": 165, "with_defects": 58.2}, "with boundaries that limit free paths to 20 nm, at 300 K": {"pure": 33.0, "with_defects": 22.4}, "with boundaries that limit free paths to 100 nm, at 300 K": {"pure": 98.2, "with_defects": 41.7}, "with boundaries that limit free paths to 1000 nm, at 300 K": {"pure": 251, "with_defects": 58.0}}, "below_which_half_of_the_heat_is_carried_by_relaxation_times_at_300_K": {"frequency_THz": {"pure": 5.1}, "free_path_nm": {"pure": 820}}, "mean_scattering_rates_of_phonons_at_300_K_per_ns": {"2 THz": {"by_the_defects": 29, "by_their_mass_alone": 5.2, "by_their_bonds_alone": 16, "in_the_pure_crystal": 1.8}, "3 THz": {"by_the_defects": 240, "by_their_mass_alone": 70, "by_their_bonds_alone": 890, "in_the_pure_crystal": 6.0}, "4 THz": {"by_the_defects": 98, "by_their_mass_alone": 840, "by_their_bonds_alone": 150, "in_the_pure_crystal": 5.9}, "6 THz": {"by_the_defects": 240, "by_their_mass_alone": 130, "by_their_bonds_alone": 100, "in_the_pure_crystal": 20}, "8 THz": {"by_the_defects": 170, "by_their_mass_alone": 63, "by_their_bonds_alone": 190, "in_the_pure_crystal": 30}, "12 THz": {"by_the_defects": 160, "by_their_mass_alone": 80, "by_their_bonds_alone": 140, "in_the_pure_crystal": 91}}}, "lowest_resonance": {"frequency_THz": 1.5}, "the_guest's_neighbours": [{"to": "1 Si", "distance_Å": 2.23, "stretching_constant_eV_per_Å2": 17.1}, {"to": "3 Si", "distance_Å": 2.26, "stretching_constant_eV_per_Å2": 12.9}], "C's_neighbours_in_the_pure_crystal": [{"to": "3 Si", "distance_Å": 1.88, "stretching_constant_eV_per_Å2": 10.8}, {"to": "1 Si", "distance_Å": 1.89, "stretching_constant_eV_per_Å2": 10.1}], "principal_stiffnesses_against_moving_that_atom_alone_eV_per_Å2": {"Au": [16.0, 16.0, 29.6], "C in the pure crystal": [25.8, 26.3, 26.3]}}, "PBEsol": {"mean_conductivity_at_300_K_without_free_carriers_W_per_m_K": {"pure": 415, "1e17 per cm³": 406, "1e18 per cm³": 370, "1e19 per cm³": 241, "1e20 per cm³": 80.0, "1e21 per cm³": 19.1}, "defects_per_cm3_that_lower_it_by": {"a tenth": 9e+17, "half": 1.5e+19}, "with_1e20_defects_per_cm3": {"fall_at_300_K_percent": 81, "added_thermal_resistivity_at_300_K_m_K_per_kW": 10, "conductivity_at_300_K_with_part_of_the_scattering_W_per_m_K": {"the change of mass alone": 117, "the change of the bonds alone": 111}, "other_conductivities_W_per_m_K": {"across c, at 300 K": {"pure": 440, "with_defects": 83.0}, "along c, at 300 K": {"pure": 363, "with_defects": 73.9}, "at 200 K": {"pure": 888, "with_defects": 98.6}, "at 400 K": {"pure": 262, "with_defects": 69.6}, "at 600 K": {"pure": 151, "with_defects": 56.1}, "with boundaries that limit free paths to 20 nm, at 300 K": {"pure": 31.6, "with_defects": 21.7}, "with boundaries that limit free paths to 100 nm, at 300 K": {"pure": 92.0, "with_defects": 40.4}, "with boundaries that limit free paths to 1000 nm, at 300 K": {"pure": 230, "with_defects": 56.5}}, "below_which_half_of_the_heat_is_carried_by_relaxation_times_at_300_K": {"frequency_THz": {"pure": 4.9}, "free_path_nm": {"pure": 850}}, "mean_scattering_rates_of_phonons_at_300_K_per_ns": {"2 THz": {"by_the_defects": 43, "by_their_mass_alone": 6.3, "by_their_bonds_alone": 8.9, "in_the_pure_crystal": 2.2}, "3 THz": {"by_the_defects": 380, "by_their_mass_alone": 100, "by_their_bonds_alone": 390, "in_the_pure_crystal": 6.0}, "4 THz": {"by_the_defects": 65, "by_their_mass_alone": 820, "by_their_bonds_alone": 200, "in_the_pure_crystal": 5.8}, "6 THz": {"by_the_defects": 200, "by_their_mass_alone": 100, "by_their_bonds_alone": 150, "in_the_pure_crystal": 23}, "8 THz": {"by_the_defects": 170, "by_their_mass_alone": 60, "by_their_bonds_alone": 170, "in_the_pure_crystal": 35}, "12 THz": {"by_the_defects": 160, "by_their_mass_alone": 89, "by_their_bonds_alone": 130, "in_the_pure_crystal": 100}}}, "lowest_resonance": {"frequency_THz": 1.6}, "the_guest's_neighbours": [{"to": "1 Si", "distance_Å": 2.25, "stretching_constant_eV_per_Å2": 15.3}, {"to": "3 Si", "distance_Å": 2.28, "stretching_constant_eV_per_Å2": 12.1}], "C's_neighbours_in_the_pure_crystal": [{"to": "3 Si", "distance_Å": 1.88, "stretching_constant_eV_per_Å2": 10.4}, {"to": "1 Si", "distance_Å": 1.9, "stretching_constant_eV_per_Å2": 9.7}], "principal_stiffnesses_against_moving_that_atom_alone_eV_per_Å2": {"Au": [15.3, 15.3, 26.6], "C in the pure crystal": [23.9, 24.5, 24.5]}}}, "agreement": "At 300 K, 1e20 of these defects per cm³ lower the mean conductivity by 82% in r²SCAN, 82% in HSE06 and 81% in PBEsol. So the methods agree closely on the added resistivity, whose largest value is 1.08 times the smallest. Beside that of the C that it replaces, the guest's mean stiffness is 18% lower in r²SCAN, 21% lower in HSE06 and 22% lower in PBEsol. In every method the changes of mass and of the bonds scatter about equally. The lowest resonance is at 1.5 THz in r²SCAN, 1.5 THz in HSE06 and 1.6 THz in PBEsol.", "structure": {"host": {"cell_in_Å": {"r²SCAN": {"a": 3.076, "c": 10.071}, "HSE06": {"a": 3.069, "c": 10.048}, "PBEsol": {"a": 3.079, "c": 10.08}}, "sites_in_r²SCAN": [["Si", "2a", 0.0, 0.0, 0.0], ["Si", "2b", 0.3333, 0.6667, 0.25], ["C", "2a", 0.0, 0.0, 0.1874], ["C", "2b", 0.3333, 0.6667, 0.4381]], "starting_structure": "a calculated one from the Alexandria database"}, "the_guest's_place_in_r²SCAN_as_fractions_of_the_cell": [0.334, 0.667, 0.421], "nearby_atoms_in_r²SCAN_in_Å_from_the_guest_with_x_along_a_and_y_in_the_plane_of_a_and_b": [["Au", 0.0, 0.0, 0.0], ["Si", 0.0, 0.0, -2.24], ["Si", 0.0, -2.04, 0.99], ["Si", -1.77, 1.02, 0.99], ["Si", 1.77, 1.02, 0.99], ["C", -1.55, 2.67, 0.17], ["C", 1.54, -2.68, 0.17], ["C", 3.09, 0.0, 0.17], ["C", 1.55, 2.67, 0.17], ["C", -3.09, 0.0, 0.17], ["C", -1.54, -2.68, 0.17], ["C", 0.0, -1.86, -2.48], ["C", -1.61, 0.93, -2.48], ["C", 1.61, 0.93, -2.48], ["C", 0.0, -1.82, 2.79], ["C", -1.57, 0.91, 2.79], ["C", 1.57, 0.91, 2.79]]}, "notes": {"on all the methods": ["These values are for this defect alone, spread at random, with no clusters or precipitates. The higher concentrations may be far more than the crystal can dissolve.", "A charged defect comes with free carriers or with other defects that balance its charge, and their own scattering is left out, as is any heat that carriers conduct. For a shallow dopant, the free carriers can scatter more than the dopant does.", "The charge's pull on the ions is included only within the supercell. In 16 tests in r²SCAN, carrying it on to 11 Å by Coulomb's law typically raised the added resistivity by about 10% (from −4 to +21%), so it's probably a little low here, unless other charges screen that pull. The rates at the lowest frequencies typically rose by half, and at most nearly threefold, while some others fell. In 56 more tests it moved the lowest resonance by over 10% in about a tenth, and at most by a factor of two.", "Spin–orbit coupling is left out.", "In r²SCAN, the added resistivity at 1e20 per cm³ changes by 5.3% without the finest mesh of wavevectors, by relaxation times, and by 5.8% if the second neighbours' own force constants come from the strain alone.", "In the small supercell, one k-point leaves a force of up to 0.24 eV/Å in r²SCAN on the structure that was relaxed with several. So the defect feels its periodic images strongly there, and the other methods' differences from r²SCAN are less sure.", "The pure crystal's own force constants and scattering rates were calculated once beforehand, in 392 core-hours, which the runs below leave out.", "VASP prints its BRMIX warning once in a charged cell's first, rough run, since that starts from neutral atoms' density. That one is harmless."], "on r²SCAN": ["Left free, it lost some of the symmetry of r²SCAN's structure in the small supercell, but gained only 3 meV by that. The single k-point lacks that symmetry too and is the likely cause, so it was relaxed again with the symmetry held, and that is the structure used."], "on HSE06": ["Left free, it lost some of the symmetry of r²SCAN's structure in the small supercell, but gained only 9 meV by that. The single k-point lacks that symmetry too and is the likely cause, so it was relaxed again with the symmetry held, and that is the structure used."], "on PBEsol": ["Left free, it lost some of the symmetry of r²SCAN's structure in the small supercell, but gained under 1 meV by that. The single k-point lacks that symmetry too and is the likely cause, so it was relaxed again with the symmetry held, and that is the structure used."]}, "run_times": ["r²SCAN relaxation in VASP, 7 runs (72 to 256 atoms): 491 to 1,785 s each on 32 vCPUs (AMD EPYC, Intel Xeon).", "r²SCAN relaxation in VASP (72 atoms): 44 s on 16 vCPUs (AMD EPYC).", "r²SCAN force constants in VASP (72 atoms): 919 s on 16 vCPUs (AMD EPYC).", "the change in the force constants, and the supercell's stability, 5 runs: 2 to 3 s each on 4 vCPUs (AMD EPYC, Intel Xeon).", "r²SCAN force constants in VASP, 8 runs (256 atoms): 1,399 to 3,620 s each on 32 vCPUs (AMD EPYC, Intel Xeon).", "the change in the force constants, matched between the supercells, 3 runs: 1 to 2 s each on 4 vCPUs (Intel Xeon).", "the T-matrix, and the Boltzmann equation in phono3py, 3 runs: 389 to 423 s each on 16 vCPUs (AMD EPYC).", "the scattering's phase shifts, for any resonances, 3 runs: 78 to 110 s each on 16 vCPUs (AMD EPYC).", "HSE06 relaxation in VASP, 3 runs (72 atoms): 235 to 1,607 s each on 16 vCPUs (AMD EPYC).", "HSE06 force constants in VASP (72 atoms): 2,364 s on 16 vCPUs (AMD EPYC).", "PBEsol relaxation in VASP, 2 runs (72 atoms): 91 to 140 s each on 16 vCPUs (AMD EPYC, Intel Xeon).", "PBEsol force constants in VASP (72 atoms): 485 s on 16 vCPUs (Intel Xeon)."]}